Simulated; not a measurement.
{"formula": "Cr8Rh", "space_group": "I4/mmm", "property": "orbital make-up of the electronic states", "method": {"name": "r²SCAN, with Löwdin's projections of the states", "program": "our DFT code", "known_error": "In our tests on 61 crystals, our DFT code and VASP agreed within 0.05 eV on a centre and 1 point on a share nine times in ten, but another choice of orbitals often changes a share by 10 to 60% of itself, and typically moves a centre by 0.1 eV, or by 0.3 for an early metal's d and 0.7 for a metal's p."}, "notes": ["Our DFT code projects the states on free atoms' orbitals, made orthogonal by Löwdin's method, and our own script averages over energy, so counts and shares are approximate.", "A shell's centre is the mean energy of the middle 80% of its filled states, over all its element's atoms, and its marks are the means around their 10% and 90% points. Its count includes its share of the bonds, so a formally empty shell has one too.", "Energies are from the Fermi level, and states are counted down to −12 eV, or −17 for Cr 3d. A shell may have gaps between its marks, so its centre is a mean and needn't be a level. Weight in a distant band can pull a mark far out, and the centre too.", "Densities of states are of both spins, and are converged to about 5%, except beside narrow peaks and in dips. Those at the Fermi level are averaged over about 0.1 eV, so beside a steep edge they take in its tail.", "The rest of the states lies in shells that aren't named, such as most elements' outer s, or in no orbital, as between the atoms. Most metals' empty p shells aren't projected on, so their neighbours' counts and shares take in part of that weight.", "The remaining notes are on the crystal's structure and ground state.", "r²SCAN puts the magnetic metals Cr, Fe and Co too low in energy beside many of their compounds, so one that has been made can seem unstable, most of all where that element is among its competing phases.", "r²SCAN can give a metal moments that are too large, or that the real one lacks, and can choose the wrong order.", "r²SCAN's large moments on Cr made several metals' volumes over 5% too large in our tests."], "structure": {"cell": {"a": 8.921, "c": 2.986}, "sites": [["Cr", "8h", 0.3302, 0.3302, 0], ["Cr", "8i", 0.3324, 0, 0], ["Rh", "2a", 0, 0, 0]], "relaxed_in": "r²SCAN", "starting_structure": "a calculated one from the Alexandria database"}, "values": {"filled_shells": {"Cr 3d": {"electrons_per_atom": 5.0, "centre_eV": -2.44, "lower_mark_eV": -4.0, "upper_mark_eV": -1.1}, "Rh 4d": {"electrons_per_atom": 8.3, "centre_eV": -3.15, "lower_mark_eV": -4.7, "upper_mark_eV": -0.9}}, "states_at_the_fermi_level_per_eV_per_atom": 0.64, "mean_states_per_eV_per_atom_in_ranges_from_the_fermi_level": {"−1.5 to 0 eV": 0.72, "−0.3 to 0 eV": 0.53, "0 to 0.3 eV": 0.54, "0 to 1.5 eV": 0.98}, "shares_at_the_fermi_level_percent": {"Cr 3d": 66, "Rh 4d": 24, "the rest": 11}, "states_at_the_fermi_level_per_eV_per_atom_of_its_element": {"Cr 3d": 0.47, "Rh 4d": 1.36}}, "ground_state": {"method": "r²SCAN", "program": "our DFT code", "energy_above_hull_meV_per_atom": 54, "magnetic_order": "antiferromagnetic"}, "notes_on_the_results": {"notes": ["Within 1.5 eV of the Fermi level the density of states, per eV and atom and averaged over about 0.1 eV, is highest (2.03) at the upper end of that range. Within 1.5 eV of the Fermi level it is lowest (0.31) at +0.50 eV."]}, "run_times": {"this_property": ["Our DFT code, r²SCAN single point with density of states (18 atoms, 192 k-points, 1,408-point k-mesh for the density of states, spin-polarised): 1.8 min on 16 vCPUs (Intel Xeon)."]}}